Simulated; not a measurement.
{"formula": "PbHgIn2I4", "space_group": "C2/m", "property": "band gap", "method": {"name": "HSE06, without phonons or spin–orbit coupling, but for the values that name the coupling", "program": "dft", "known_error": "In our tests on 150 semiconductors to which it gave 1 to 4 eV, HSE06 missed the measured gap by 0.3 eV on average, and was up to about 1 eV too narrow in ionic ones."}, "notes": ["The change that spin–orbit coupling makes to the gap is from HSE06 made self-consistent with it.", "In our tests on five halides of Tl or Pb, HSE06's gap with the coupling was 0.4 to 1.0 eV narrower than the measured one.", "Coordinates of k are in the reciprocal axes of the conventional cell."], "structure": {"cell": {"a": 13.565, "b": 4.694, "c": 10.065, "beta": 111.55}, "sites": [["Pb", "2a", 0, 0, 0], ["Hg", "2d", 0, 0.5, 0.5], ["In", "4i", 0.1606, 0, 0.668], ["I", "4i", 0.1652, 0, 0.3247], ["I", "4i", 0.3753, 0, 0.0877]], "relaxed_in": "r²SCAN+rVV10", "starting_structure": "a calculated one from the Alexandria database"}, "values": {"band_gap_eV": 1.4, "gap_type": "indirect", "valence_top_at": "Γ", "conduction_bottom_at": "zone-boundary point k = (0.5, 0.5, −0.5)", "least_direct_gap_eV": 1.84, "least_direct_gap_at": "zone-boundary point k = (0.5, 0.5, −0.5)", "band_gap_with_spin_orbit_eV": 1.28, "least_direct_gap_with_spin_orbit_eV": 1.62}, "ground_state": {"method": "r²SCAN+rVV10", "program": "dft", "energy_above_hull_meV_per_atom": 26, "band_gap_eV": 1.25, "band_gap_with_spin_orbit_eV": 1.13, "magnetic_order": "none"}, "run_times": {"this_property": ["HSE06 single point with band energies, 2 runs (8 atoms): 6 s (16 k-points, bands at 1 k-point) and 16 s (60 k-points, bands at 6 k-points) on 16 vCPUs (AMD EPYC).", "HSE06+SOC single point with band energies (8 atoms, 16 k-points, bands at 1 k-point): 68 s on 16 vCPUs (Intel Xeon).", "Together these used 24 vCPU-minutes."]}}